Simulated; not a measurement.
{"formula": "W2Mn3Co", "space_group": "R-3m", "property": "Bader charges", "method": {"name": "r²SCAN, with Bader's analysis of the density", "program": "our DFT code", "known_error": "In our tests on over 100 crystals, our DFT code's and VASP's mean charges of an element differed by 0.01 e in the median, and by about 0.3 e at most, in perchlorates, where our DFT code's match a calculation with all the electrons."}, "notes": ["Sites are numbered by element in the order of the structure's list, and are given only where an element's atoms differ by 0.05 e or more.", "A range is over the atoms of one site, which the magnetic order or its distortion makes unlike.", "A Bader charge is not an oxidation state: in a salt it's usually smaller, and in an alloy it also counts how the atoms share the space.", "Our own script averages the atoms' charges, and gives any maximum of the density on a bond between two like atoms of a non-metal or metalloid to those atoms.", "Electrons between the atoms, as in an electride, count as an atom's unless the density has a maximum there.", "The values leave out spin–orbit coupling.", "The remaining notes are on the crystal's structure and ground state.", "r²SCAN puts the magnetic metals Cr, Fe and Co too low in energy beside many of their compounds, so one that has been made can seem unstable, most of all where that element is among its competing phases.", "r²SCAN can give a metal moments that are too large, or that the real one lacks, and can choose the wrong order."], "caution": "The crystal's structure or ground state is in some doubt; see the notes after the results.", "values": {"mean_charges_e": {"W": 0.2, "Mn": 0.07, "Co": -0.59}, "charges_of_unlike_sites_e": {"Mn": {"from": 0.05, "to": 0.11}}, "mean_basin_volumes_Å3": {"W": 16.2, "Mn": 10.8, "Co": 11.8}}, "structure": {"cell": {"a": 4.754, "c": 11.72}, "sites": [["W", "6c", 0, 0, 0.3745], ["Mn", "9d", 0.5, 0, 0.5], ["Co", "3a", 0, 0, 0]], "relaxed_in": "r²SCAN", "starting_structure": "a calculated one from the Alexandria database"}, "ground_state": {"method": "r²SCAN", "program": "our DFT code", "energy_above_hull_meV_per_atom": 211, "magnetic_order": "ferrimagnetic"}, "notes_on_the_results": {"notes": ["The remaining notes are on the crystal's structure and ground state.", "A non-collinear magnetic order, of which none was calculated, is likely to be lower.", "In its magnetic order, a distortion strains the crystal by up to 0.9% and shifts atoms by up to 0.01 Å, which is averaged out in the structure that is given."]}, "run_times": {"this_property": ["Our DFT code, r²SCAN single point with Bader charges (6 atoms, 1,152 k-points, spin-polarised): 56 s on 16 vCPUs (AMD EPYC)."]}}